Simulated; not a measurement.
{"material": "amorphous Hf₀.₆B₀.₄O₁.₈ on InGaAs₂", "family": "amorphous insulators on silicon, germanium and other cubic channels", "design": {"channel": "InGaAs2", "host": "Hf", "guest": "B", "share": 0.4, "nitrogen": 0}, "what": "one cell of amorphous Hf₀.₆B₀.₄O₁.₈", "formula": "Hf24B16O72", "method": "Quenched from the melt with the learned potential PET-MAD, which also gave the vibrations, and relaxed with its cell in r²SCAN (our DFT code). The gap with vibrations is from one snapshot, so its difference from the gap at rest is noisy. A gap is at Γ. It passes over one filled level for every 20 anions, and up to as many empty ones that are spread over fewer than ten atoms. The optical permittivity is from r²SCAN in VASP.", "check_against_measurements": {"summary": "This method failed its check, against internal photoemission from one group on 12 channels and photoemission from seven groups on silicon. Between channels, a change in the insulator's conduction edge over the channel's valence edge was 0.68 eV off (root mean square), where 0.5 was allowed and predicting no change gives 0.70. A change of insulator was 0.69 eV off for electrons, against 0.64, and 0.87 for holes, against 0.92. Without silica, both were about twice as far off as predicting no change. Against internal photoemission, the conduction edges of insulators other than silica lay 0.5 eV too low on silicon, on average, and 0.5 eV too high on germanium. Barriers for holes were 0.7 eV too high on average, and Al₂O₃'s and HfO₂'s on silicon 0.9 to 2.3 eV too high. Nine of the alloy channels weren't compared, SiGe among them. The channel's gap, which the barrier for electrons subtracts, is unchecked, as are the density, the permittivity and the bonds.", "properties": {}}, "caveats": ["By our own rule, a cell is partly crystallised if its cations' strongest Bragg peak is over half a perfect crystal's. Glassy ones have 0.15 to 0.4 of it, and some lie between.", "The hybrid's gaps of these glasses can miss those of real films by about 2 eV either way. Silica's is 9.9 eV against a measured 8.9 (Afanas'ev and Stesmans, 2000)."], "quench_ps": 13.8, "partly_crystallised": false, "density_g_cm3": 6.417, "optical_permittivity_zz": 3.28, "gap_ev": {"r2scan": 4.562, "hse06": 5.702, "dielectric_dependent_pbe0": 6.998, "dielectric_dependent_pbe0_with_vibrations": 6.698}, "cations": {"B": {"anions_around": 3.062, "median_bond_angstrom": 1.377}, "Hf": {"anions_around": 6.625, "median_bond_angstrom": 2.127}}, "largest_force_left_ev_angstrom": 0.221, "structure_from_learned_potential": {"lattice_angstrom": [[11.508, 0.0, 0.0], [0.0, 11.508, 0.0], [0.0, 0.0, 11.508]], "sites_fractional": [["O", 0.8508, 0.0526, 0.3063], ["O", 0.5717, 0.2817, 0.5197], ["O", 0.904, 0.1853, 0.6422], ["Hf", 0.7777, 0.5979, 0.1501], ["B", 0.461, 0.1585, 0.3163], ["O", 0.0131, 0.0087, 0.6275], ["O", 0.5521, 0.8905, 0.0107], ["Hf", 0.1189, 0.7086, 0.3903], ["B", 0.8671, 0.3122, 0.3623], ["O", 0.2067, 0.3647, 0.1989], ["B", 0.4881, 0.3754, 0.8276], ["O", 0.537, 0.8037, 0.2987], ["O", 0.3218, 0.3199, 0.5039], ["B", 0.5777, 0.3974, 0.4927], ["B", 0.5891, 0.9916, 0.0684], ["B", 0.5946, 0.0433, 0.7401], ["Hf", 0.5484, 0.6166, 0.681], ["O", 0.7867, 0.3576, 0.6583], ["Hf", 0.9681, 0.3323, 0.7322], ["O", 0.4158, 0.7353, 0.7377], ["O", 0.3698, 0.6369, 0.3086], ["O", 0.4261, 0.5969, 0.5602], ["Hf", 0.6476, 0.584, 0.9215], ["Hf", 0.2513, 0.2537, 0.3373], ["O", 0.2833, 0.5099, 0.8932], ["O", 0.6112, 0.5958, 0.2372], ["O", 0.8413, 0.7269, 0.2301], ["B", 0.2713, 0.455, 0.1521], ["O", 0.7814, 0.2445, 0.4098], ["O", 0.037, 0.5993, 0.2977], ["O", 0.9739, 0.4769, 0.8306], ["O", 0.2323, 0.3686, 0.7459], ["O", 0.5408, 0.0968, 0.0479], ["O", 0.0989, 0.7529, 0.5769], ["O", 0.2139, 0.5985, 0.4822], ["Hf", 0.7348, 0.2036, 0.5745], ["Hf", 0.1993, 0.441, 0.5575], ["O", 0.4807, 0.3082, 0.9255], ["O", 0.5206, 0.4921, 0.8279], ["O", 0.7425, 0.8715, 0.4167], ["O", 0.0828, 0.1712, 0.0555], ["B", 0.2119, 0.2554, 0.8077], ["O", 0.0407, 0.4093, 0.6081], ["O", 0.6258, 0.9297, 0.7111], ["O", 0.2555, 0.1088, 0.5584], ["O", 0.7175, 0.5364, 0.7446], ["Hf", 0.5453, 0.7561, 0.1355], ["Hf", 0.5023, 0.856, 0.8393], ["O", 0.2643, 0.9013, 0.6304], ["O", 0.5058, 0.0414, 0.8211], ["Hf", 0.7119, 0.1204, 0.2378], ["O", 0.0029, 0.9367, 0.1996], ["O", 0.467, 0.3288, 0.7218], ["O", 0.2087, 0.7598, 0.9269], ["O", 0.6705, 0.9716, 0.1519], ["B", 0.8817, 0.4717, 0.9016], ["B", 0.1924, 0.1842, 0.0188], ["O", 0.1297, 0.1455, 0.3005], ["B", 0.3214, 0.7298, 0.252], ["O", 0.4834, 0.6552, 0.9925], ["O", 0.692, 0.7058, 0.047], ["Hf", 0.7949, 0.3286, 0.081], ["O", 0.2358, 0.561, 0.6977], ["O", 0.3619, 0.0995, 0.3554], ["O", 0.361, 0.7561, 0.1418], ["O", 0.6661, 0.2932, 0.2015], ["O", 0.2116, 0.5521, 0.1198], ["O", 0.5656, 0.1108, 0.3289], ["O", 0.9855, 0.8247, 0.4329], ["O", 0.3483, 0.9065, 0.9001], ["Hf", 0.1682, 0.0385, 0.7005], ["Hf", 0.5415, 0.4204, 0.2148], ["Hf", 0.0295, 0.4334, 0.2737], ["Hf", 0.3051, 0.6414, 0.0025], ["O", 0.6248, 0.7151, 0.5564], ["O", 0.1564, 0.946, 0.8444], ["B", 0.2343, 0.8708, 0.8928], ["Hf", 0.2914, 0.7181, 0.6118], ["O", 0.6555, 0.4602, 0.0663], ["B", 0.7163, 0.4522, 0.6647], ["O", 0.2883, 0.1245, 0.0583], ["B", 0.914, 0.0679, 0.6164], ["O", 0.3902, 0.4525, 0.1393], ["O", 0.1005, 0.2105, 0.7662], ["O", 0.5448, 0.4545, 0.3953], ["B", 0.9907, 0.7965, 0.5553], ["Hf", 0.7362, 0.853, 0.5787], ["O", 0.8944, 0.4223, 0.3909], ["Hf", 0.4048, 0.2121, 0.6132], ["O", 0.4777, 0.0572, 0.5712], ["O", 0.8272, 0.5631, 0.9575], ["O", 0.8075, 0.0288, 0.5764], ["O", 0.892, 0.4568, 0.149], ["O", 0.1371, 0.3773, 0.4024], ["O", 0.8365, 0.3571, 0.9129], ["O", 0.2261, 0.2639, 0.9304], ["Hf", 0.8762, 0.8764, 0.3026], ["O", 0.3044, 0.165, 0.7702], ["O", 0.6203, 0.7211, 0.8133], ["O", 0.3932, 0.8003, 0.485], ["Hf", 0.5082, 0.6739, 0.4065], ["Hf", 0.3568, 0.9752, 0.4918], ["B", 0.2505, 0.4833, 0.7873], ["O", 0.2338, 0.7946, 0.2998], ["O", 0.433, 0.2685, 0.2746], ["O", 0.6287, 0.4694, 0.5804], ["Hf", 0.4112, 0.1516, 0.9387], ["O", 0.9324, 0.2703, 0.2681], ["O", 0.8289, 0.1622, 0.1005], ["O", 0.6465, 0.1421, 0.7092], ["O", 0.8924, 0.7927, 0.6179], ["Hf", 0.9983, 0.1065, 0.1954]]}, "structure_after_r2scan": {"lattice_angstrom": [[10.9, -0.179, -0.207], [-0.179, 11.165, 0.529], [-0.207, 0.529, 11.957]], "sites_fractional": [["O", 0.832, 0.0462, 0.3056], ["O", 0.5667, 0.3023, 0.5076], ["O", 0.8928, 0.1777, 0.6468], ["Hf", 0.8282, 0.6085, 0.192], ["B", 0.4629, 0.1595, 0.3186], ["O", 0.0048, 0.0008, 0.6262], ["O", 0.6, 0.8902, 0.9823], ["Hf", 0.125, 0.756, 0.3418], ["B", 0.8705, 0.3434, 0.3344], ["O", 0.2191, 0.3413, 0.1967], ["B", 0.4831, 0.3837, 0.8333], ["O", 0.544, 0.7657, 0.2986], ["O", 0.3263, 0.3334, 0.5134], ["B", 0.5685, 0.4243, 0.4758], ["B", 0.612, 0.978, 0.0515], ["B", 0.5957, 0.0586, 0.744], ["Hf", 0.5155, 0.5881, 0.6914], ["O", 0.7881, 0.3654, 0.6331], ["Hf", 0.9843, 0.3232, 0.7128], ["O", 0.3969, 0.7131, 0.754], ["O", 0.3133, 0.6535, 0.3168], ["O", 0.3797, 0.5783, 0.5638], ["Hf", 0.6768, 0.5929, 0.919], ["Hf", 0.2565, 0.266, 0.3623], ["O", 0.2606, 0.5049, 0.8939], ["O", 0.6407, 0.5772, 0.2127], ["O", 0.8014, 0.7609, 0.2515], ["B", 0.279, 0.4373, 0.1418], ["O", 0.8101, 0.2724, 0.4139], ["O", 0.0279, 0.6384, 0.2557], ["O", 0.966, 0.4853, 0.7651], ["O", 0.1728, 0.3528, 0.7886], ["O", 0.5788, 0.0946, 0.0389], ["O", 0.0861, 0.7674, 0.6493], ["O", 0.1611, 0.6436, 0.486], ["Hf", 0.7293, 0.2101, 0.5549], ["Hf", 0.2074, 0.4745, 0.5328], ["O", 0.4773, 0.2869, 0.9076], ["O", 0.5106, 0.5, 0.8604], ["O", 0.7134, 0.8578, 0.4549], ["O", 0.1063, 0.1258, 0.1045], ["B", 0.194, 0.2271, 0.8261], ["O", 0.064, 0.3744, 0.5787], ["O", 0.6383, 0.945, 0.7308], ["O", 0.2578, 0.1196, 0.5688], ["O", 0.6922, 0.5136, 0.7354], ["Hf", 0.5904, 0.7518, 0.1395], ["Hf", 0.5066, 0.8417, 0.8398], ["O", 0.2879, 0.9065, 0.6576], ["O", 0.4997, 0.0419, 0.8143], ["Hf", 0.6967, 0.1106, 0.2031], ["O", 0.0302, 0.92, 0.2922], ["O", 0.4587, 0.3797, 0.7178], ["O", 0.2251, 0.7495, 0.9432], ["O", 0.6575, 0.9359, 0.1568], ["B", 0.8982, 0.4721, 0.8567], ["B", 0.2135, 0.1381, 0.0536], ["O", 0.1186, 0.1561, 0.3524], ["B", 0.3179, 0.7348, 0.221], ["O", 0.5107, 0.6875, 0.9717], ["O", 0.7412, 0.6881, 0.0509], ["Hf", 0.8191, 0.3446, 0.0635], ["O", 0.2099, 0.5437, 0.6984], ["O", 0.3569, 0.1025, 0.3615], ["O", 0.3958, 0.7185, 0.1356], ["O", 0.6841, 0.2932, 0.1997], ["O", 0.205, 0.5347, 0.1162], ["O", 0.5684, 0.1032, 0.3188], ["O", 0.9798, 0.7877, 0.4701], ["O", 0.3581, 0.9203, 0.923], ["Hf", 0.1628, 0.0276, 0.7085], ["Hf", 0.5591, 0.4178, 0.204], ["Hf", 0.0655, 0.4645, 0.2292], ["Hf", 0.3342, 0.6214, 0.9928], ["O", 0.5648, 0.725, 0.5717], ["O", 0.1533, 0.9368, 0.8569], ["B", 0.2412, 0.8688, 0.9111], ["Hf", 0.2561, 0.7245, 0.6271], ["O", 0.6661, 0.4447, 0.0412], ["B", 0.7105, 0.4553, 0.6453], ["O", 0.3251, 0.0967, 0.0891], ["B", 0.9013, 0.0618, 0.618], ["O", 0.3991, 0.454, 0.113], ["O", 0.085, 0.17, 0.7817], ["O", 0.5218, 0.4838, 0.3811], ["B", 0.979, 0.7713, 0.5893], ["Hf", 0.7092, 0.8361, 0.6169], ["O", 0.8632, 0.4666, 0.3189], ["Hf", 0.4182, 0.2241, 0.6288], ["O", 0.4932, 0.074, 0.5658], ["O", 0.8503, 0.5637, 0.9045], ["O", 0.7894, 0.0251, 0.5733], ["O", 0.9263, 0.4827, 0.1096], ["O", 0.159, 0.4244, 0.3755], ["O", 0.8777, 0.3518, 0.9052], ["O", 0.2264, 0.2024, 0.9446], ["Hf", 0.8522, 0.8709, 0.3611], ["O", 0.3031, 0.1716, 0.7728], ["O", 0.6332, 0.7222, 0.7843], ["O", 0.341, 0.8124, 0.4747], ["Hf", 0.4652, 0.6829, 0.4236], ["Hf", 0.3535, 0.9903, 0.5088], ["B", 0.2139, 0.4718, 0.797], ["O", 0.2359, 0.8224, 0.2182], ["O", 0.4425, 0.2795, 0.2859], ["O", 0.6255, 0.4946, 0.5556], ["Hf", 0.4066, 0.1219, 0.9374], ["O", 0.9524, 0.2984, 0.26], ["O", 0.8467, 0.1673, 0.1096], ["O", 0.6289, 0.1705, 0.7021], ["O", 0.8682, 0.7651, 0.6393], ["Hf", 0.0041, 0.102, 0.237]]}, "run_times": ["r²SCAN and HSE06 on the channel's crystal in our DFT code (8 atoms): 279 s on 16 vCPUs (AMD EPYC).", "melt, quench and vibrations of the glass with PET-MAD, 6 runs (112 atoms): 1,293 to 2,456 s each on 4 vCPUs (AMD EPYC, Intel Xeon).", "r²SCAN relaxation of the glass in our DFT code, 6 runs (112 atoms): 254 to 1,064 s each on 16 vCPUs (AMD EPYC, Intel Xeon).", "levels of the glass in our DFT code, once with HSE06 and twice with dielectric-dependent PBE0, 6 runs (112 atoms): 406 to 943 s each on 16 vCPUs (AMD EPYC, Intel Xeon).", "melt and quench of the insulator on the channel with PET-MAD, 10 runs (254 atoms): 772 to 2,108 s each on 16 vCPUs (AMD EPYC, Intel Xeon).", "r²SCAN relaxation of the stack in our DFT code, 10 runs (254 atoms): 382 to 795 s each on 16 vCPUs (Intel Xeon)."]}